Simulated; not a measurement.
{"formula": "CaLa14Sc", "space_group": "P4/mmm", "property": "relaxed structure and formation energy", "method": {"name": "r²SCAN", "program": "dft", "known_error": "On alloys and other crystals with few anions or none in our tests, it missed measured formation enthalpies by 0.05 eV per atom and volumes by 1.5% on average. Its competing phases and elements may have used any of our builds. Put on one zero, their energies agreed within 0.13 meV per atom in nine of ten, but about one magnetic run in fifty ended in another state."}, "notes": ["The hull is built from a list of measured and predicted phases of these elements, in the same method. Most of those were relaxed by a learned potential and then loosely by DFT, which in a few left the potential's cell as it was.", "In our tests the cohesive energies of 22 transition metals missed by 0.4 eV per atom on average, and a compound carries its elements' errors in proportion.", "The states at the Fermi level are averaged over about 0.1 eV.", "A label such as La1 counts that element's sites, in the structure's order.", "The formation energy is relative to fcc Ca, double hcp La and hcp Sc (ferromagnetic in r²SCAN, unlike the real metal; the moments lower that metal by about 40 meV per Sc atom).", "Our list of phases has no other structure of this formula, so none was compared."], "caution": "Some of these results are doubtful; see the notes after them.", "values": {"formation_energy_eV_per_atom": 0.014, "energy_above_hull_meV_per_atom": 14, "cohesive_energy_eV_per_atom": 3.81, "band_gap_eV": 0.0, "states_at_fermi_level_per_eV_per_atom": 1.17, "unenhanced_sommerfeld_coefficient_mJ_per_K2_per_mol_of_atoms": 2.75, "density_g_per_cm3": 5.61, "volume_Å3_per_atom": 37.58, "magnetic_order": "antiferromagnetic", "kind_of_order_is_decided_in_this_method": true, "net_moment_μB_per_formula_unit": 0.0, "dimensions_of_bonding": 3, "is_polar": false, "nearest_neighbours_Å": {"La–La": 3.64, "La–Sc": 3.71, "Ca–La": 3.77}, "neighbours": {"Ca": "12 La (4 at 3.77 and 8 at 3.83 Å) [cuboctahedron]", "La1": "12 La (4 at 3.77 and 8 at 3.81 Å) [cuboctahedron]", "La2": "12 La (8 at 3.68 and 4 at 3.77 Å) [cuboctahedron]", "La3": "12 La (8 at 3.74 and 4 at 3.77 Å) [cuboctahedron]", "La4": "2 Ca at 3.77 Å, 2 Sc at 3.77 Å and 8 La at 3.77 Å [cuboctahedron]", "La5": "10 La at 3.64 to 3.89 Å, 1 Sc at 3.71 Å and 1 Ca at 3.83 Å [cuboctahedron]", "Sc": "12 La (8 at 3.71 and 4 at 3.77 Å) [cuboctahedron]"}, "lowest_mixture_of_other_formulas": [{"formula": "La", "share_of_atoms": 0.875}, {"formula": "Ca", "share_of_atoms": 0.062}, {"formula": "Sc", "share_of_atoms": 0.062}], "energy_above_that_mixture_meV_per_atom": 14}, "structure": {"cell": {"a": 7.534, "c": 10.594}, "sites": [["Ca", "1a", 0, 0, 0], ["La", "1b", 0, 0, 0.5], ["La", "1d", 0.5, 0.5, 0.5], ["La", "2e", 0, 0.5, 0.5], ["La", "2f", 0, 0.5, 0], ["La", "8r", 0.2583, 0.2583, 0.2518], ["Sc", "1c", 0.5, 0.5, 0]], "relaxed_in": "r²SCAN", "before_relaxation": {"source": "a calculated one from the Alexandria database", "space_group": "P4/mmm", "cell": {"a": 7.434, "c": 10.441}, "sites": [["Ca", "1a", 0, 0, 0], ["La", "1b", 0, 0, 0.5], ["La", "1d", 0.5, 0.5, 0.5], ["La", "2e", 0, 0.5, 0.5], ["La", "2f", 0, 0.5, 0], ["La", "8r", 0.2589, 0.2589, 0.2499], ["Sc", "1c", 0.5, 0.5, 0]]}}, "notes_on_the_results": {"notes": ["DFT reaches this structure both by itself and after a learned potential has taken the relaxation's first steps. No distortion of lower symmetry was looked for, except any that an order of spins or orbitals brings, so the crystal may be unstable against one.", "Only some starts reach its moments, and DFT often gives such a metal moments that the real one lacks, so this one's may not be real."]}, "run_times": {"relaxation_and_ground_state": ["The learned potential PET-MAD, first guess at the structure, which DFT may not use (16 atoms): 18 s on 4 vCPUs (AMD EPYC).", "r²SCAN single point, 13 runs (16 atoms): from 25 s (64 k-points, light settings) to 2.0 min (64 k-points, spin-polarised, light settings) on 4 vCPUs (AMD EPYC), summing to 16 min.", "r²SCAN single point, 9 runs (spin-polarised, light settings): from 21 s (16 atoms, 64 k-points) to 3.3 min (32 atoms, 32 k-points) on 16 vCPUs (AMD EPYC), summing to 10 min.", "r²SCAN relaxation, 9 runs: from 17 s (16 atoms, 64 k-points, 2 steps) to 3.0 min (32 atoms, 196 k-points, spin-polarised, 2 steps) on 16 vCPUs (AMD EPYC), summing to 11 min.", "r²SCAN single point with band energies (32 atoms, 196 k-points, bands at 42 k-points, spin-polarised): 5.7 min on 16 vCPUs (AMD EPYC).", "Together these used 8.2 vCPU-hours."]}}